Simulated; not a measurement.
{"formula": "Sc4MgPd3", "space_group": "P4/mmm", "property": "electric field gradients and quadrupole couplings", "method": {"name": "r²SCAN", "program": "our DFT code", "known_error": "In our tests on 74 crystals, 83 quadrupole couplings of various elements lay typically 10% from the measured ones, and within 25% four times in five, though small ones can be far off."}, "notes": ["The gradients are for atoms at rest. Vzz is the tensor's principal value of largest size. A coupling is the size of eQVzz/h, for the isotope's tabulated quadrupole moment Q (Stone, IAEA, INDC(NDS)-0833, 2021). A site's number counts its element's sites in the structure's order."], "caution": "Some of these results are doubtful; see the notes after them.", "values": {"sites": {"Sc": {"Vzz_1e21_V_per_m2": 0.67, "asymmetry": 1.0, "isotope": "45Sc", "quadrupole_coupling_size_MHz": 3.55, "highest_NQR_line_MHz": 0.679}, "Mg": {"Vzz_1e21_V_per_m2": 0.01}, "Pd1": {"Vzz_1e21_V_per_m2": -6.02, "asymmetry": 0.0, "isotope": "105Pd", "quadrupole_coupling_size_MHz": 96.1, "highest_NQR_line_MHz": 28.8}, "Pd2": {"Vzz_1e21_V_per_m2": 5.5, "asymmetry": 0.0, "isotope": "105Pd", "quadrupole_coupling_size_MHz": 87.8, "highest_NQR_line_MHz": 26.4}, "Pd3": {"Vzz_1e21_V_per_m2": 0.54, "asymmetry": 0.0, "isotope": "105Pd", "quadrupole_coupling_size_MHz": 8.66, "highest_NQR_line_MHz": 2.6}}}, "structure": {"cell": {"a": 4.717, "c": 6.748}, "sites": [["Sc", "4i", 0, 0.5, 0.2613], ["Mg", "1a", 0, 0, 0], ["Pd", "1b", 0, 0, 0.5], ["Pd", "1c", 0.5, 0.5, 0], ["Pd", "1d", 0.5, 0.5, 0.5]], "relaxed_in": "r²SCAN", "starting_structure": "a calculated one from the Alexandria database"}, "ground_state": {"method": "r²SCAN", "program": "our DFT code", "energy_above_hull_meV_per_atom": 45, "magnetic_order": "none"}, "notes_on_the_results": {"notes": ["The gradient at Pd1, Pd2 and Pd3 is what is left of large parts that cancel. In our repeats of gradients over 0.3 × 10²¹ V/m² that passed our other checks, our DFT code's and VASP's sizes differed by over a quarter at 3 of 36 sites of Pd and 12 of 55 of Pt.", "At Mg, Pd1, Pd2 and Pd3, a coarser mesh of k-points may change the gradient by up to a quarter, or by 0.04 × 10²¹ V/m² where it is small.", "At Mg the asymmetry comes out as 0.00, and 25Mg's coupling and highest NQR line as 0.024 and 0.007 MHz. Only Vzz is given as a value, and it shows only that the gradient is near zero, since in a metal so small a one may be mostly the k-mesh's noise.", "Where the asymmetry is near 1, Vzz's sign and axis say little."]}, "run_times": {"this_property": ["Our DFT code, r²SCAN single point with electric field gradients (8 atoms, 2,592 k-points): 15 s on 16 vCPUs (AMD EPYC).", "Our DFT code, r²SCAN single point with electric field gradients (8 atoms, 1,200 k-points): 26 s on 4 vCPUs (AMD EPYC).", "Together these used 5.7 vCPU-minutes."]}}